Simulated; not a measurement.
{"compound": "Ga3(C6H14Sb)3(Me)6", "formula": "C24H60Ga3Sb3", "g_per_mol": 923.2, "ligands_with_charges_guessed_from_their_bond_lengths": {"C6H14Sb": "C[CH](C)[Sb-][CH](C)C, bound by 1 Sb to 2 metal atoms", "Me": "[CH3-], bound by 1 C"}, "crystal": "The start is a measured structure (at 123 K, Kuczkowski et al., 2004, doi:10.1021/om049746m; COD 4062900). As it's used here, it's in P2_1/c and is made of molecules, with 4 C24H60Ga3Sb3 in a primitive cell.", "method": "Plane-wave PAW DFT in VASP 6.6.1, at 520 eV, without spin–orbit coupling. rev-vdW-DF2 relaxed the crystal, with its cell and in its starting symmetry unless a mode at Γ proved clearly unstable, and the free molecule. r²SCAN-D4, r²SCAN+rVV10 and, in all but the dearest crystals, PBE0-D4 are single points on those structures. The compound is taken to stay this crystal and to evaporate whole: melting, other crystal forms, the loss of a ligand and decomposition weren't calculated, so a value doesn't show that it can be sublimed. Each molecule is in a cube that keeps it over 9 Å from its images, with a dipole correction. The crystal's k-mesh is 2×1×1 for its energies, in a primitive cell of 10.4×16.3×21.3 Å, and repeats over at least 10.5 Å for its relaxation. PBE0's exact exchange is cut off at 7 Å in both phases. No other size of molecule was tried in the vapour. Its vibrations weren't calculated, so it has no vapour pressure, and the crystal's stability is untested.", "known_errors": ["In a check against measurements, rev-vdW-DF2 met our marks for enthalpies and temperatures, but missed our mark for changes between like compounds. They're mostly halides, carbonyls, cyclopentadienyls and β-diketonates, with no amide or alkoxide. Some vibrations, single points and gases' shapes were redone after its first scores.", "On 69 measured crystals the enthalpy's mean error was 13% in rev-vdW-DF2, 13% in r²SCAN-D4, 19% in r²SCAN+rVV10 and 11% in PBE0-D4, with biases of +8%, +3%, +17% and +3%. Part of that is the measurements', as two of one compound differ by 13% on average, in the 39 that have several. In rev-vdW-DF2 the change between 92 like pairs was off by 14 kJ/mol (81% of its mean size), with the right sign in 40 of the 53 changes of 10 kJ/mol or more.", "On 29, the kelvins at which a measured pressure is reached were off by 8%, 12%, 8% and 12%, in that order of methods, and the pressures by a mean 1.0, 1.6, 1.0 and 1.7 powers of ten. For the 16 metal-organics, hypothetical packings included, log10 of the calculated pressure over the measured one averaged +1.2, +1.9, +0.1 and +2.4, and 9 M(acac)3's entropies of sublimation were 12 to 20% too high, which r²SCAN+rVV10's high enthalpies offset.", "Hypothetical packings were off by 24% in 25 enthalpies and 15% in 6 temperatures, in rev-vdW-DF2. The worst temperature, ZrBr4's, was off by -44%.", "A second DFT program, our DFT code, repeated 44 early crystals' static energies on the same structures. It differed by a mean 1.5% in r²SCAN+rVV10, but was always lower in rev-vdW-DF2: by 4 to 7% for compounds with carbon, and by up to 18% for halides.", "In small crystals, 680 eV (six tested) or finer grids (five) moved the static energies by 0.6% at most. Another 3 Å on the least vacuum and the mesh's least repeat (eleven) moved them by up to 0.3%, or 2% in SbI3. A larger cell for the vibrations moved six crystals' entropies by up to 1.6%, and their lowest optical modes by up to 7%, but in 39 whose first cell had forces of over 0.04 eV/Å it moved the entropy by up to 6%, and in 17 of those a low mode by 10 to 58%. ", "For a random 30 early molecules of over 35 atoms, a longer search of the gas's shapes, from another seed, gained at most 0.6 kJ/mol (0.3% of the static energy). "], "spin": {"net_unpaired_electrons": "0", "about": "No other spin of the crystal's own molecule was calculated. The monomer's spin was chosen separately."}, "sublimation": [{"change": "Ga3(C6H14Sb)3(Me)6, crystal → Ga3(C6H14Sb)3(Me)6, gas", "static_energy_kJ_per_mol": {"rev-vdW-DF2": 160.0, "r²SCAN-D4": 142.7, "r²SCAN+rVV10": 160.3, "PBE0-D4": 141.9, "range": "18.4 kJ/mol, 12% of their mean size"}, "enthalpy_at_298_K_kJ_per_mol_guessed_as_2RT_less": {"rev-vdW-DF2": 155.1, "r²SCAN-D4": 137.7, "r²SCAN+rVV10": 155.4, "PBE0-D4": 136.9, "range": "18.5 kJ/mol, 13% of their mean size"}}, {"change": "1/3 Ga3(C6H14Sb)3(Me)6, crystal → GaC8H20Sb (the monomer), gas", "static_energy_kJ_per_mol": {"rev-vdW-DF2": 142.7, "r²SCAN-D4": 143.3, "r²SCAN+rVV10": 150.9, "PBE0-D4": 153.6, "range": "10.9 kJ/mol, 7% of their mean size"}, "enthalpy_at_298_K_kJ_per_mol_guessed_as_2RT_less": {"rev-vdW-DF2": 137.8, "r²SCAN-D4": 138.3, "r²SCAN+rVV10": 146.0, "PBE0-D4": 148.7, "range": "10.9 kJ/mol, 8% of their mean size"}}], "parts_of_the_first_static_energy_kJ_per_mol": {"parting_the_rigid_molecules_in_rev-vdW-DF2": 168.2, "their_relaxing_in_the_gas_in_rev-vdW-DF2": -8.2, "the_D4_term_of_r²SCAN-D4": 107.2, "the_D4_term_of_PBE0-D4": 164.6}, "in_rev-vdW-DF2": {"mean_bonds_Å": {"measured": {"Ga–C": 1.983, "Ga–Sb": 2.681}, "relaxed_crystal": {"Ga–C": 1.997, "Ga–Sb": 2.703}, "gas": {"Ga–C": 1.998, "Ga–Sb": 2.718}}, "crystal": {"density_g_per_cm3": 1.711, "short_contacts_between_molecules_Å": {"H···H": 2.1, "C···H": 2.83, "C···C": 3.61}, "space_group": "P2_1/c", "hall_symbol": "-P 2ybc", "cell_Å_and_degrees": [16.275, 10.427, 21.339, 90.0, 98.206, 90.0], "fractional_sites": "Sb 0.2184 0.9801 0.7840; Sb 0.1894 0.8286 0.9639; Sb 0.3774 0.6932 0.8632; Ga 0.1774 0.0492 0.8971; Ga 0.3711 0.8866 0.7776; Ga 0.2683 0.6095 0.9395; C 0.0390 0.9274 0.7168; C 0.1263 0.7289 0.7458; C 0.1495 0.2526 0.7405; C 0.2199 0.1311 0.6592; C 0.3193 0.9306 0.0727; C 0.1717 0.9983 0.0805; C 0.0116 0.7369 0.9106; C 0.0604 0.6676 0.0236; C 0.5686 0.7225 0.8879; C 0.4923 0.8365 0.9673; C 0.3390 0.4784 0.7637; C 0.4302 0.4089 0.8644; C 0.2761 0.1568 0.9298; C 0.0623 0.1157 0.8937; C 0.3742 0.8128 0.6919; C 0.4459 0.0318 0.8101; C 0.1845 0.4928 0.8911; C 0.3355 0.5445 0.0184; C 0.1251 0.8671 0.7220; C 0.2189 0.1608 0.7291; C 0.2281 0.8910 0.0630; C 0.0610 0.7734 0.9743; C 0.4963 0.7177 0.9262; C 0.4094 0.5154 0.8157; H 0.0376 0.0256 0.6978; H 0.0169 0.9314 0.7634; H 0.9933 0.8704 0.6849; H 0.1882 0.6846 0.7484; H 0.0820 0.6692 0.7142; H 0.1077 0.7239 0.7936; H 0.1522 0.2776 0.7909; H 0.0875 0.2121 0.7244; H 0.1540 0.3432 0.7141; H 0.2719 0.0677 0.6519; H 0.2264 0.2205 0.6323; H 0.1618 0.0845 0.6376; H 0.3605 0.8497 0.0659; H 0.3378 0.9664 0.1214; H 0.3312 0.0085 0.0402; H 0.1059 0.9701 0.0752; H 0.1768 0.0847 0.0513; H 0.1902 0.0265 0.1306; H 0.0116 0.8137 0.8751; H 0.0363 0.6491 0.8913; H 0.9461 0.7177 0.9161; H 0.0916 0.6971 0.0707; H 0.0912 0.5799 0.0096; H 0.9958 0.6414 0.0291; H 0.5743 0.6337 0.8608; H 0.6280 0.7356 0.9197; H 0.5620 0.8037 0.8543; H 0.4391 0.8338 0.9939; H 0.4874 0.9250 0.9386; H 0.5493 0.8444 0.0022; H 0.2817 0.4549 0.7834; H 0.3563 0.3924 0.7380; H 0.3243 0.5557 0.7287; H 0.4837 0.4333 0.9001; H 0.4460 0.3193 0.8410; H 0.3772 0.3876 0.8896; H 0.3325 0.0976 0.9387; H 0.2674 0.2065 0.9740; H 0.2862 0.2300 0.8945; H 0.0159 0.0498 0.8687; H 0.0563 0.2094 0.8698; H 0.0486 0.1288 0.9424; H 0.3157 0.7631 0.6746; H 0.4255 0.7439 0.6919; H 0.3827 0.8900 0.6581; H 0.4317 0.0685 0.8557; H 0.4367 0.1109 0.7754; H 0.5119 0.0041 0.8160; H 0.1512 0.5372 0.8481; H 0.1387 0.4623 0.9216; H 0.2160 0.4061 0.8773; H 0.3812 0.6154 0.0399; H 0.2945 0.5195 0.0535; H 0.3688 0.4572 0.0074; H 0.1475 0.8698 0.6755; H 0.2793 0.2026 0.7492; H 0.2200 0.8047 0.0915; H 0.0350 0.8625 0.9913; H 0.5012 0.6311 0.9563; H 0.4649 0.5409 0.7942"}, "gas": {"Ga3(C6H14Sb)3(Me)6": {"search": "The learned potential OrbMol-v2 relaxed 72 shaken starts, with any groups turned, and no other isomer tried. DFT relaxed the shape that it has in the crystal's start, and the potential's lowest. The second ended lower, by 2.5 kJ/mol.", "ligand_atoms_at_bonding_distance": "Ga has 2 C and 2 Sb (×3)", "dipole_D": 0.92, "structure_Å": "Sb 0.911 -2.061 -0.895; Sb -0.391 1.876 -1.488; Sb -0.579 0.102 2.310; Ga 1.593 0.186 -2.244; Ga 0.920 -2.134 1.808; Ga -1.904 1.920 0.771; C -2.146 -2.061 -0.818; C -1.174 -4.332 -1.344; C 3.664 -3.398 -1.264; C 2.066 -3.808 -3.183; C 1.462 4.194 -0.592; C 1.113 4.058 -3.095; C -2.504 0.630 -3.384; C -2.668 3.149 -3.186; C 1.076 0.739 4.879; C 1.878 1.888 2.765; C -3.118 -1.418 3.203; C -2.723 0.746 4.453; C 3.305 0.798 -1.416; C 1.445 -0.041 -4.222; C -0.059 -3.727 2.508; C 2.819 -1.875 2.370; C -3.763 1.293 0.390; C -1.700 3.700 1.656; C -1.054 -2.826 -1.560; C 2.218 -3.669 -1.671; C 0.474 3.902 -1.718; C -1.737 1.942 -3.244; C 0.672 1.416 3.574; C -2.080 -0.487 3.827; H -2.041 -0.970 -0.924; H -2.127 -2.293 0.260; H -3.147 -2.338 -1.198; H -0.431 -4.904 -1.918; H -2.175 -4.682 -1.658; H -1.054 -4.594 -0.280; H 4.038 -2.462 -1.713; H 4.322 -4.213 -1.615; H 3.785 -3.316 -0.173; H 1.026 -3.999 -3.490; H 2.682 -4.646 -3.556; H 2.403 -2.895 -3.700; H 0.984 4.145 0.398; H 1.883 5.209 -0.707; H 2.307 3.486 -0.600; H 0.401 3.883 -3.916; H 1.956 3.359 -3.226; H 1.514 5.081 -3.218; H -3.195 0.476 -2.539; H -3.112 0.639 -4.307; H -1.831 -0.240 -3.438; H -3.311 3.183 -4.084; H -2.119 4.102 -3.139; H -3.333 3.100 -2.308; H 0.208 0.439 5.486; H 1.687 1.426 5.494; H 1.685 -0.161 4.693; H 2.474 2.616 3.346; H 1.582 2.377 1.824; H 2.543 1.047 2.512; H -3.670 -0.919 2.391; H -3.860 -1.728 3.962; H -2.662 -2.332 2.794; H -1.987 1.417 4.923; H -3.446 0.448 5.235; H -3.278 1.332 3.701; H 3.211 0.920 -0.326; H 3.623 1.760 -1.847; H 4.100 0.061 -1.611; H 1.483 0.944 -4.715; H 0.509 -0.539 -4.518; H 2.289 -0.640 -4.598; H -1.057 -3.851 2.067; H -0.170 -3.649 3.601; H 0.529 -4.633 2.289; H 3.323 -1.076 1.807; H 3.363 -2.817 2.191; H 2.891 -1.646 3.444; H -3.806 0.270 -0.008; H -4.243 1.969 -0.334; H -4.351 1.327 1.321; H -0.674 3.899 1.998; H -1.993 4.501 0.960; H -2.369 3.746 2.530; H -1.102 -2.594 -2.638; H 1.857 -4.582 -1.167; H -0.394 4.576 -1.627; H -1.040 2.046 -4.093; H 0.014 2.276 3.788; H -1.500 -1.038 4.587"}, "GaC8H20Sb (the monomer)": {"search": "The learned potential OrbMol-v2 relaxed 40 shaken starts, with its groups turned and its ligands swung about the metal. DFT relaxed the shape that it has in the crystal's start, and the potential's lowest. They ended within 0.3 kJ/mol. A longer search with the potential, from another seed, then proposed a form. DFT relaxed that, which gained under 0.3 kJ/mol, if anything.", "net_unpaired_electrons": 0, "ligand_atoms_at_bonding_distance": "Ga has 2 C and 1 Sb", "dipole_D": 0.97, "structure_Å": "Sb -0.124 -0.890 0.458; Ga 1.225 1.291 -0.183; C 1.514 2.757 1.124; C 2.030 1.488 -1.986; C -1.771 0.807 2.460; C -2.398 1.291 0.057; C 0.383 -2.073 -2.341; C -2.037 -2.169 -1.616; C -1.961 0.229 1.060; C -0.754 -1.345 -1.631; H 1.472 2.411 2.165; H 0.722 3.512 0.986; H 2.480 3.252 0.943; H 1.380 1.083 -2.775; H 2.977 0.923 -2.017; H 2.256 2.542 -2.206; H -1.486 0.036 3.192; H -2.705 1.278 2.816; H -0.990 1.585 2.470; H -2.523 0.891 -0.960; H -1.665 2.116 0.009; H -3.365 1.738 0.357; H 1.308 -1.476 -2.370; H 0.617 -3.028 -1.841; H 0.105 -2.308 -3.385; H -1.894 -3.118 -1.072; H -2.349 -2.424 -2.646; H -2.875 -1.635 -1.141; H -2.723 -0.569 1.100; H -0.938 -0.377 -2.127"}}}, "run_times": ["r²SCAN single point on a molecule, to choose its spin, in VASP (90 atoms): 105 s on 32 vCPUs (AMD EPYC).", "rev-vdW-DF2 relaxation of a crystal and its cell in VASP (360 atoms): 4,699 s on 32 vCPUs (AMD EPYC).", "single points on a crystal, up to r²SCAN+rVV10, in VASP (360 atoms): 2,056 s on 32 vCPUs (AMD EPYC).", "single points on a crystal, up to PBE0, in VASP (360 atoms): 8,807 s on 32 vCPUs (AMD EPYC).", "rev-vdW-DF2 single point on a molecule in its crystal's shape, in VASP (90 atoms): 189 s on 32 vCPUs (AMD EPYC).", "a search of a molecule's shapes, with the learned potential OrbMol-v2, 3 runs (30 to 90 atoms): 78 to 605 s each on 8 vCPUs (AMD EPYC, Intel Xeon).", "rev-vdW-DF2 relaxation of a molecule in VASP, 2 runs (90 atoms): 903 to 990 s each on 32 vCPUs (AMD EPYC, Intel Xeon).", "single points on a molecule, up to r²SCAN+rVV10, in VASP (90 atoms): 770 s on 32 vCPUs (AMD EPYC).", "single points on a molecule, up to PBE0, in VASP (90 atoms): 714 s on 32 vCPUs (AMD EPYC).", "r²SCAN single point on a molecule, to choose its spin, in VASP (30 atoms): 41 s on 16 vCPUs (AMD EPYC).", "rev-vdW-DF2 relaxation of a molecule in VASP, 3 runs (30 atoms): 387 to 915 s each on 16 vCPUs (AMD EPYC, Intel Xeon).", "single points on a molecule, up to r²SCAN+rVV10, in VASP (30 atoms): 225 s on 16 vCPUs (Intel Xeon).", "single points on a molecule, up to PBE0, in VASP (30 atoms): 126 s on 16 vCPUs (Intel Xeon)."]}